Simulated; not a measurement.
{"formula": "FrLiMgPo2", "space_group": "I-4m2", "property": "refractive index and optical absorption", "method": {"name": "r²SCAN+rVV10 by independent particles, moved to HSE06's gap, without excitons, local fields, phonons or spin–orbit coupling", "program": "dft", "known_error": "In our tests on 54 crystals with direct gaps over 1.2 eV, it missed the refractive index measured below the gap by 3% on average, while Abbe numbers were about a quarter too high, and absorption near the edge was often only half the measured."}, "notes": ["The onsets share the error of HSE06's gap. We have no test against measurement on compounds of Po or At, and in our tests on 56 of Tl, Pb or Bi, HSE06 without spin–orbit coupling missed the measured gap by 0.5 eV on average, and was usually too wide.", "The remaining notes are on the crystal's structure and ground state.", "Nearly all the compounds of Fr and Po from which the hull is built are copies of like elements' compounds, so a missing competing phase is likelier than usual.", "Without spin–orbit coupling, the gap in r²SCAN+rVV10 of a compound of Pb, Bi or Po can be far wider than the real one, as it is in PbTe and Bi₂Te₃.", "With spin–orbit coupling a gap in r²SCAN+rVV10 is usually too narrow, so it needn't be nearer the real one than the gap without."], "caution": "Some of these results are doubtful; see the notes after them.", "values": {"refractive_index_at_long_wavelengths": 2.4, "electronic_permittivity": 5.76, "refractive_index_at_589_nm": 2.7, "refractive_index_at_589_nm_by_polarisation": {"across c": 2.7, "along c": 2.71}, "birefringence_at_long_wavelengths": 0.005, "birefringence_at_589_nm": 0.011, "abbe_number": null, "onset_of_direct_absorption_at_1_per_μm_eV": 2.15, "onset_above_band_gap_eV": 0.05, "onset_of_direct_absorption_at_10_per_μm_eV": 3.32, "direct_absorption_at_589_nm_per_μm": 0, "efficiency_of_an_ideal_solar_cell_0.5_μm_thick_by_direct_absorption_percent": 18.7}, "structure": {"cell": {"a": 4.742, "c": 16.035}, "sites": [["Fr", "2a", 0, 0, 0], ["Li", "2c", 0, 0.5, 0.25], ["Mg", "2d", 0, 0.5, 0.75], ["Po", "4e", 0, 0, 0.3545]], "relaxed_in": "r²SCAN+rVV10", "starting_structure": "a guess, made by putting other elements into another crystal's structure, with its cell estimated from like compounds, by learned potentials and a fit to DFT's volumes"}, "ground_state": {"method": "r²SCAN+rVV10", "program": "dft", "energy_above_hull_meV_per_atom": 0, "magnetic_order": "none"}, "notes_on_the_results": {"notes": ["Every transition is moved up by 0.14 eV, which makes the least direct gap 2.12 eV, as in HSE06. That is also its band gap, to within 0.02 eV.", "The transition across r²SCAN+rVV10's least direct gap, at Γ, is allowed: its Kane energy 2|p|²/m is 10.27 eV, as a mean over polarisations (9.6 across c and 12 along c). That is summed over the 3 transitions within about 0.03 eV of the lowest.", "Up to 9 eV, the mean ε₂, smoothed by 0.1 eV, has peaks of 11 at 4.6 eV and 9.1 at 6.1 eV.", "The mean index rises by 0.1709 from 656 to 486 nm, for an Abbe number of 10.0, which doesn't count, since the crystal absorbs at or near those wavelengths.", "Sunlight (AM1.5G) offers 12.4 mA/cm² above the band gap of 2.10 eV, of which a film 500 nm thick on a mirror, with no reflection at its front, absorbs 11.2. With only the radiative loss of a perfect absorber with that gap, a film's efficiency would be 18.7%.", "Spin–orbit coupling, which is left out, narrows the least direct gap by 0.82 eV, and may move the onsets by as much. The absorption at 589 nm could then be much stronger. A solar cell's efficiency could be far from this one."]}, "run_times": {"this_property": ["HSE06 single point with band energies (5 atoms, 75 k-points, bands at 3 k-points): 14 s on 16 vCPUs (AMD EPYC).", "r²SCAN+rVV10 single point with independent-particle optics, 2 runs (5 atoms, 100 k-points): 30 s (1 k-point for the optics, 11 empty bands) and 2.5 min (32 empty bands, k·p interpolation between the k-points) on 4 vCPUs (Intel Xeon).", "Together these used 16 vCPU-minutes."]}}